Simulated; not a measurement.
{"formula": "Ti4GeSi3", "space_group": "P2_1/m", "property": "surface energy and work function", "of": {"face": "(1 0 0)", "termination": "Ti2Si2, with GeSi at 1.05 Å beneath it as cut"}, "method": {"name": "r²SCAN on a slab", "program": "dft", "known_error": "In our r²SCAN tests, work functions were 0.2 eV too low on average and up to 0.7 (37 faces of 16 crystals), and five elements' mean surface energies within 21% of measurement; compounds' are untested."}, "notes": ["The surface stress is rough: in our test on one face of a metal, it went from 0.8 to 1.9 N/m with the mesh and the thickness.", "The cut breaks 25.0 Ti–Ti (3.24 to 3.29 Å), 20.9 Ti–Si (2.55 to 2.77 Å), 8.3 Si–Si (2.39 to 2.40 Å) and 4.2 Ti–Ge (2.57 Å) bonds per nm², for the two new faces together.", "The slab is bare and stoichiometric. A learned potential (PET-OMat) chose its cut and starting positions, from which r²SCAN relaxed it. A reconstruction may have been missed, and no other thickness was tried."], "values": {"surface_energy_J_per_m2": 1.85, "work_function_eV": 4.05, "tensile_surface_stress_averaged_over_directions_N_per_m": 1.3, "outer_atoms_move_out_from_slab_middle_A": {"Si": 0.0, "Ti": -0.17}}, "structure": {"cell": {"a": 5.018, "b": 3.649, "c": 13.133, "beta": 90.07}, "sites": [["Ti", "2e", 0.1252, 0.25, 0.0842], ["Ti", "2e", 0.1288, 0.25, 0.5871], ["Ti", "2e", 0.3662, 0.25, 0.8399], ["Ti", "2e", 0.3715, 0.25, 0.3413], ["Ge", "2e", 0.847, 0.25, 0.7737], ["Si", "2e", 0.6423, 0.25, 0.0223], ["Si", "2e", 0.6446, 0.25, 0.5214], ["Si", "2e", 0.8465, 0.25, 0.2735]], "relaxed_in": "r²SCAN", "starting_structure": "an ordered model of a disordered alloy, made by putting other elements into a structure from the Materials Project or the Crystallography Open Database and relaxing it with the learned potential PET-OMat", "slab": {"atoms": 48, "thickness_A": 15.1, "surface_cell": {"a": 3.65, "b": 13.13, "gamma": 90.0}}}, "ground_state": {"method": "r²SCAN", "program": "dft", "energy_above_hull_meV_per_atom": 14, "magnetic_order": "none"}, "notes_on_the_results": {"notes": ["Another cut of this face gives 1.8 J/m²."]}, "run_times": {"this_property": ["The learned potential PET-OMat, first guess at the structure, which DFT may not use (16 atoms): 8 s on 4 vCPUs (Intel Xeon).", "The learned potential PET-OMat, screening and relaxations of candidate slabs, 3 runs (at most 112 atoms): from 41 s (1 face) to 3.9 min (15 faces) on 16 vCPUs, summing to 5.7 min.", "r²SCAN relaxation in a fixed cell, 5 runs (cell with vacuum): from 37 s (48 atoms, 30 k-points, 5 steps) to 81 s (80 atoms, 16 k-points, 6 steps) on 16 vCPUs, summing to 4.1 min.", "r²SCAN single point, 7 runs: from 23 s (16 atoms, 165 k-points, cell with vacuum) to 72 s (80 atoms, 33 k-points, cell with vacuum) on 16 vCPUs (AMD EPYC), summing to 5.1 min.", "r²SCAN single point, 2 runs (16 atoms): 3.3 min (975 k-points) and 6.3 min (891 k-points) on 4 vCPUs (Intel Xeon).", "Together these used 4.6 vCPU-hours.", "These runs were for 5 cuts of its faces together."]}}